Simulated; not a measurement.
{"formula": "Ca2Pd3ZnAs4", "space_group": "P-4m2", "property": "orbital make-up of the electronic states", "method": {"name": "r²SCAN, with Löwdin's projections of the states", "program": "our DFT code", "known_error": "In our tests on 61 crystals, our DFT code and VASP agreed within 0.05 eV on a centre and 1 point on a share nine times in ten, but another choice of orbitals often changes a share by 10 to 60% of itself, and typically moves a centre by 0.1 eV, or by 0.3 for an early metal's d and 0.7 for a metal's p."}, "notes": ["Our DFT code projects the states on free atoms' orbitals, made orthogonal by Löwdin's method, and our own script averages over energy, so counts and shares are approximate.", "A shell's centre is the mean energy of the middle 80% of its filled states, over all its element's atoms, and its marks are the means around their 10% and 90% points. Its count includes its share of the bonds, so a formally empty shell has one too.", "In our tests against measurement (in arXiv:1505.05245 and arXiv:2007.11150), r²SCAN put the d states of Zn and Cd 1.6 to 3.2 eV too high.", "Energies are from the Fermi level, and states are counted down to −12 eV, or −17 for Zn 3d, As 4s and As 4p. A shell may have gaps between its marks, so its centre is a mean and needn't be a level. Weight in a distant band can pull a mark far out, and the centre too.", "Densities of states are of both spins, and are converged to about 5%, except beside narrow peaks and in dips. Those at the Fermi level are averaged over about 0.1 eV, so beside a steep edge they take in its tail.", "The rest of the states lies in shells that aren't named, such as most elements' outer s, or in no orbital, as between the atoms. Most metals' empty p shells aren't projected on, so their neighbours' counts and shares take in part of that weight.", "The empty d shell of Ca is projected on for the shares, and not for the counts.", "The d shell of Ca is wide enough to take in part of the neighbours' states, so its weight at the Fermi level can be too high."], "values": {"filled_shells": {"Pd 4d": {"electrons_per_atom": 9.3, "centre_eV": -3.56, "lower_mark_eV": -5.4, "upper_mark_eV": -1.6}, "Zn 3d": {"electrons_per_atom": 10.0, "centre_eV": -7.82, "lower_mark_eV": -7.9, "upper_mark_eV": -7.6}, "As 4s": {"electrons_per_atom": 1.7, "centre_eV": -11.4, "lower_mark_eV": -13.0, "upper_mark_eV": -4.4}, "As 4p": {"electrons_per_atom": 4.0, "centre_eV": -3.78, "lower_mark_eV": -6.4, "upper_mark_eV": -0.9}}, "states_at_the_fermi_level_per_eV_per_atom": 0.38, "mean_states_per_eV_per_atom_in_ranges_from_the_fermi_level": {"−1.5 to 0 eV": 0.47, "−0.3 to 0 eV": 0.32, "0 to 0.3 eV": 0.37, "0 to 1.5 eV": 0.25}, "shares_at_the_fermi_level_percent": {"As 4p": 48, "Pd 4d": 29, "Ca 3d": 9, "As 4s": 5, "the rest": 8}, "states_at_the_fermi_level_per_eV_per_atom_of_its_element": {"Ca 3d": 0.17, "Pd 4d": 0.37, "Zn 3d": 0.013, "As 4s": 0.049, "As 4p": 0.46}}, "structure": {"cell": {"a": 4.24, "c": 10.66}, "sites": [["Ca", "2g", 0, 0.5, 0.2509], ["Pd", "1a", 0, 0, 0], ["Pd", "2g", 0, 0.5, 0.6306], ["Zn", "1b", 0.5, 0.5, 0], ["As", "1c", 0.5, 0.5, 0.5], ["As", "1d", 0, 0, 0.5], ["As", "2g", 0, 0.5, 0.8609]], "relaxed_in": "r²SCAN", "starting_structure": "a calculated one from the Alexandria database"}, "ground_state": {"method": "r²SCAN", "program": "our DFT code", "energy_above_hull_meV_per_atom": 74, "magnetic_order": "none"}, "notes_on_the_results": {"notes": ["Within 1.5 eV of the Fermi level the density of states, per eV and atom and averaged over about 0.1 eV, is highest (0.74) at −1.45 eV. Within 1.5 eV of the Fermi level it is lowest (0.14) at +1.35 eV."]}, "run_times": {"this_property": ["Our DFT code, r²SCAN single point with density of states, 2 runs (10 atoms, 324 k-points, 1,792-point k-mesh for the density of states): 31 to 32 s each on 16 vCPUs (AMD EPYC).", "Of these, the runs added for the analysis of the shells (methods run: r²SCAN) used 8.5 vCPU-minutes.", "Of these, the runs added for the analysis of the Fermi level (methods run: r²SCAN) used 8.3 vCPU-minutes.", "A calculation may also rest on runs that weren't added for it."]}}